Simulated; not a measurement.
{"formula": "SnIr2Se5", "space_group": "P2/m", "property": "orbital make-up of the electronic states", "method": {"name": "r²SCAN+rVV10, with Löwdin's projections of the states", "program": "our DFT code", "known_error": "In our tests on 61 crystals, our DFT code and VASP agreed within 0.05 eV on a centre and 1 point on a share nine times in ten, but another choice of orbitals often changes a share by 10 to 60% of itself, and typically moves a centre by 0.1 eV, or by 0.3 for an early metal's d and 0.7 for a metal's p."}, "notes": ["Our DFT code projects the states on free atoms' orbitals, made orthogonal by Löwdin's method, and our own script averages over energy, so counts and shares are approximate.", "A shell's centre is the mean energy of the middle 80% of its filled states, over all its element's atoms, and its marks are the means around their 10% and 90% points. Its count includes its share of the bonds, so a formally empty shell has one too.", "Energies are from the valence-band top, and states are counted down to −12 eV, or −17 for Sn 5s, Sn 5p and Se 4p. A shell may have gaps between its marks, so its centre is a mean and needn't be a level. Weight in a distant band can pull a mark far out, and the centre too.", "The shares of the highest filled and the lowest empty state are means over any states that are degenerate with them. Those within 0.3 eV can differ, since a flatter band nearby can outweigh that state.", "The rest of the states lies in shells that aren't named, such as most elements' outer s, or in no orbital, as between the atoms. Most metals' empty p shells aren't projected on, so their neighbours' counts and shares take in part of that weight.", "These states are calculated without spin–orbit coupling, which would split Ir 5d, Se 4p and Sn 5p."], "caution": "The crystal's structure or ground state is in some doubt; see the notes after the results.", "structure": {"cell": {"a": 7.687, "b": 3.765, "c": 12.606, "beta": 101.98}, "sites": [["Sn", "2m", 0.1663, 0, 0.3406], ["Ir", "2m", 0.2495, 0, 0.149], ["Ir", "2n", 0.2548, 0.5, 0.8486], ["Se", "2m", 0.1861, 0, 0.7129], ["Se", "2m", 0.3349, 0, 0.9727], ["Se", "2n", 0.0434, 0.5, 0.1051], ["Se", "2n", 0.2477, 0.5, 0.4754], ["Se", "2n", 0.4616, 0.5, 0.2211]], "relaxed_in": "r²SCAN+rVV10", "starting_structure": "a calculated one from the Materials Project"}, "values": {"filled_shells": {"Sn 5s": {"electrons_per_atom": 1.4, "centre_eV": -7.51, "lower_mark_eV": -12.7, "upper_mark_eV": -3.7}, "Sn 5p": {"electrons_per_atom": 2.2, "centre_eV": null, "lower_mark_eV": null, "upper_mark_eV": -1.4}, "Ir 5d": {"electrons_per_atom": 7.8, "centre_eV": -3.09, "lower_mark_eV": -5.9, "upper_mark_eV": -1.2}, "Se 4p": {"electrons_per_atom": 4.3, "centre_eV": -3.68, "lower_mark_eV": -6.9, "upper_mark_eV": -0.9}}, "shares_within_0.3_eV_of_the_valence_band_top_percent": {"Se 4p": 82, "Ir 5d": 11, "Sn 5p": 2, "Sn 5s": 1, "the rest": 4}, "shares_within_0.3_eV_of_the_conduction_band_bottom_percent": {"Se 4p": 46, "Ir 5d": 40, "Sn 5p": 1, "the rest": 13}, "shares_of_the_highest_filled_state_percent": {"Se 4p": 86, "Ir 5d": 6, "Sn 5p": 2, "Sn 5s": 1, "the rest": 6}, "shares_of_the_lowest_empty_state_percent": {"Se 4p": 44, "Ir 5d": 41, "Sn 5p": 1, "the rest": 14}}, "ground_state": {"method": "r²SCAN+rVV10", "program": "our DFT code", "energy_above_hull_meV_per_atom": 0, "magnetic_order": "none"}, "notes_on_the_results": {"notes": ["Part of Sn 5p lies far down, among the s bands, which pull its lower mark down to −13.0 eV, and can pull its centre too, which comes out at −4.47 eV, so neither is given as a value.", "The remaining notes are on the crystal's structure and ground state.", "At its size, the gap in r²SCAN+rVV10 is typically 20 to 40% too narrow, by our tests, and can be under half the real one."]}, "run_times": {"this_property": ["Our DFT code, r²SCAN+rVV10 single point with density of states (16 atoms, 96 k-points, 600-point k-mesh for the density of states): 63 s on 16 vCPUs (AMD EPYC)."]}}